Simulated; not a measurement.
{"formula": "Ta4GeSiC2", "space_group": "P-6m2", "property": "Bader charges", "method": {"name": "r²SCAN, with Bader's analysis of the density", "program": "our DFT code", "known_error": "In our tests on over 100 crystals, our DFT code's and VASP's mean charges of an element differed by 0.01 e in the median, and by about 0.3 e at most, in perchlorates, where our DFT code's match a calculation with all the electrons."}, "notes": ["A Bader charge is not an oxidation state: in a salt it's usually smaller, and in an alloy it also counts how the atoms share the space.", "Our own script averages the atoms' charges, and gives any maximum of the density on a bond between two like atoms of a non-metal or metalloid to those atoms.", "Electrons between the atoms, as in an electride, count as an atom's unless the density has a maximum there.", "The values leave out spin–orbit coupling."], "values": {"mean_charges_e": {"Ta": 1.48, "Ge": -0.99, "Si": -0.98, "C": -1.99}, "mean_basin_volumes_Å3": {"Ta": 12.8, "Ge": 19.2, "Si": 18.1, "C": 11.4}}, "structure": {"cell": {"a": 3.24, "c": 12.268}, "sites": [["Ta", "2g", 0, 0, 0.3486], ["Ta", "2h", "1/3", "2/3", 0.158], ["Ge", "1a", 0, 0, 0], ["Si", "1d", "1/3", "2/3", 0.5], ["C", "2i", "2/3", "1/3", 0.2522]], "relaxed_in": "r²SCAN", "starting_structure": "a calculated one from the Open Quantum Materials Database"}, "ground_state": {"method": "r²SCAN", "program": "our DFT code", "energy_above_hull_meV_per_atom": 59, "magnetic_order": "none"}, "run_times": {"this_property": ["Our DFT code, r²SCAN single point with Bader charges (8 atoms, 900 k-points): 32 s on 4 vCPUs (AMD EPYC)."]}}